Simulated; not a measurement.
{"material": "Hf0.5Zr0.5O2 with Al on 3.12% of the cation sites, Sc on 3.12% of the cation sites and compensating vacancies on 1.56% of the O sites, stress-free", "series": ["Hf0.5Zr0.5O2 with 1 X on cation sites, 1 Sc on cation sites and 1 anion vacancy, in a cell of 32 formula units, stress-free: the element X changes", "Hf0.5Zr0.5O2 with 1 Al on cation sites, 1 X on cation sites and 1 anion vacancy, in a cell of 32 formula units, stress-free: the element X changes", "Fluorite oxides with 1 Al on cation sites, 1 Sc on cation sites and 1 anion vacancy, in a cell of 32 formula units, stress-free: the host changes", "Hf0.5Zr0.5O2 with n Al on cation sites, n Sc on cation sites and n anion vacancies, in a cell of 32 formula units, stress-free: the number n changes"], "method": "Plane-wave PAW DFT in our DFT code, with static nuclei, in a neutral periodic cell of 32 formula units, Hf15Zr15AlScO63. Structures were searched with the learned potential PET-MAD, which also proposed the steps, and relaxed on r²SCAN+rVV10's forces at the k-point (¼, ¼, ¼). Values in r²SCAN, PBEsol and LDA are each relaxed again in that functional, on its own lattice, and HSE06's are single points on the r²SCAN+rVV10 structures. Energies, gaps and charges are taken on four k-points that include Γ, after a search for lower electronic states, which also tries spin in the main method, and in the others if the gap is narrow. A gap is between the last filled and the first empty level there, a defect's included. The smooth cutoff is centred at 570 eV, or 510 eV in HSE06. The cell's edges are free and its angles held. The polar phase's long axis is a, its polar and spacer layers alternate along b, and its polar axis is c. Space groups are those of the pure oxides. The starting state was tested for a plateau by relaxing its atoms further, towards 0.001 eV/Å, and then its cell if they moved, and any fall of over 0.5 meV per formula unit was kept. The reversed states and any minimum on a route weren't tested so. The cations are in one fixed quasi-random arrangement. Coordinations are Hoppe's effective ones, with their weighted bond lengths. The dopants' and vacancies' sites aren't searched again in the reversed state, so it can differ in energy. Uniform reversal is a climbing elastic band on which the rows of anions along c are held in step, as is the ions' net shift along a and b. The atoms are otherwise free. A barrier is its top over the starting state. That top wasn't tested for a second unstable direction, so a lower way may lie beside it. The polarisation is half the charge that a reversal moves along c, by Berry phases. Those phases, and the images' and the reversed state's energies, are at (¼, ¼, ¼). The steepest slope is the field along c at which the band's own path would run downhill throughout. Nothing is relaxed in a field, so it only estimates the intrinsic coercive field. Real films switch by nuclei and moving walls, at lower fields. The free path holds no atoms, and its barrier depends on the cell's size. It was searched with PET-MAD, on which its way between the saddles rests. The other methods have only the saddle that is highest in the main one.", "known_errors": ["The checks against measurements give mean differences, for r²SCAN+rVV10 unless another method is named. Our marks were set beforehand. A value's is in brackets, and changes between compositions or stresses have to be within 50% of their size, with 80% going the right way.", "The polarisation by the tetragonal route, against spontaneous ones inferred from Y-doped HfO2 films: 12% off on 3 values (mark 20%). This met our marks.", "That polarisation, against √3 times the remanent one of (111) HfO2 films with Ce, Y or Zr: 2.1 times as large on 5 values (mark 20%); the changes are 46% off; 2 of 2 go the right way. This missed our marks. A remanent value counts only the part of a film that is polar and switches.", "The steepest slope of a uniform reversal's energy against its polarisation, on the route where it's least, against the coercive fields along c of (111) HfO2 films with Ce, Y or Zr: 7.7 times as large on 5 values (mark 50%). This missed our marks. Films switch by nuclei and moving walls.", "Barriers have no measured values. Other dopants weren't checked, nor the effects of vacancies or strain.", "VASP's r²SCAN+rVV10 differs by 4% on 22 barriers (of 74 meV per formula unit on average).", "In undoped crystals, on 24 barriers (of 106 meV per formula unit on average), the differences from the RPA are 5% for r²SCAN+rVV10, 7% for r²SCAN, 5% for PBEsol, 9% for LDA and 12% for HSE06.", "The free path is searched twice, the second time harder, and the lower sound one is kept. ", "Our DFT code warns that the Berry phases' mesh is coarse, but 2×2×4 k-points changed 15 polarisations by 0.3% at most.", "Another quasi-random arrangement of the dopants changed 48 uniform barriers by 11% on average, and 37 meV per formula unit at most."], "starting_state": {"r²SCAN+rVV10": {"a_b_c_A": [5.245, 5.038, 5.07], "volume_per_cation_site_A3": 33.49, "by_element": {"Al": {"coordination": 4.9, "bond_A": 1.881, "bader_charge_e": 2.58}, "Hf": {"coordination": 6.7, "bond_A": 2.125, "bader_charge_e": 2.73}, "Zr": {"coordination": 6.6, "bond_A": 2.139, "bader_charge_e": 2.69}, "Sc": {"coordination": 6.8, "bond_A": 2.163, "bader_charge_e": 2.14}, "O": {"coordination": 3.3, "bond_A": 2.122, "bader_charge_e": -1.36}}, "mean_anion_shifts_from_fluorite_A": {"tetragonal_along_a": 0.35, "polar_along_c": 0.251, "antipolar_along_c": 0.262}}, "gap_eV": {"r²SCAN+rVV10": 4.15, "HSE06": 5.31}}, "uniform_reversal": {"by the tetragonal structure": {"motion": "The threefold oxygens go back through their fluorite sites, and the same layers end polar.", "barrier_meV_per_formula_unit": {"r²SCAN+rVV10": 47.1, "r²SCAN": 47.6, "PBEsol": 45.0, "LDA": 41.3, "HSE06": 47.5}, "polarisation_uC_per_cm2": {"r²SCAN+rVV10": 48.0, "r²SCAN": 46.0, "PBEsol": 48.8, "LDA": 51.0}, "steepest_slope_as_a_field_there_and_back_MV_per_cm": {"r²SCAN+rVV10": [10.4, 9.1], "r²SCAN": [9.7, 8.9], "PBEsol": [10.5, 9.3], "LDA": [9.6, 8.9]}, "reversed_state's_energy_meV_per_formula_unit": {"r²SCAN+rVV10": 15.6, "r²SCAN": 17.5, "PBEsol": 13.4, "LDA": 12.2}, "r²SCAN+rVV10": {"band": "It began as a straight one by the undistorted tetragonal structure, since a band by way of the relaxed tetragonal minimum was higher.", "anions'_mean_travel_against_the_cations_A": 0.522, "effective_charge_of_an_anion_over_that_travel_e": -1.95, "images": {"charge_switched_uC_per_cm2": [0.0, 6.3, 12.8, 21.0, 32.7, 38.8, 48.8, 59.4, 69.3, 76.8, 83.6, 90.0, 96.0], "energy_meV_per_formula_unit": [0.0, 6.2, 19.9, 33.6, 39.4, 38.0, 35.5, 42.4, 47.0, 43.2, 32.5, 20.8, 15.6], "largest_force_left_eV_per_A": 0.08}}, "top": {"r²SCAN+rVV10": {"a_b_c_A": [5.206, 5.064, 5.067], "volume_per_cation_site_A3": 33.39, "by_element": {"Al": {"coordination": 4.5, "bond_A": 1.875, "bader_charge_e": 2.58}, "Hf": {"coordination": 6.4, "bond_A": 2.121, "bader_charge_e": 2.73}, "Zr": {"coordination": 6.3, "bond_A": 2.137, "bader_charge_e": 2.69}, "Sc": {"coordination": 6.6, "bond_A": 2.164, "bader_charge_e": 2.15}, "O": {"coordination": 3.2, "bond_A": 2.118, "bader_charge_e": -1.37}}, "mean_anion_shifts_from_fluorite_A": {"tetragonal_along_a": 0.293, "polar_along_c": -0.122, "antipolar_along_c": -0.087}}, "gap_eV": {"r²SCAN+rVV10": 4.52, "HSE06": 5.67}}}, "with the layers changing roles": {"motion": "The spacer layers turn polar as the polar ones turn into spacers. Halfway is the Pbcn structure, or the tetragonal one where the antipolar shift vanishes.", "barrier_meV_per_formula_unit": {"r²SCAN+rVV10": 86.7, "r²SCAN": 63.6, "PBEsol": 85.3, "HSE06": 50.3}, "HSE06_along_the_band": {"about": "The r²SCAN+rVV10 top is image 8, where the start is 0. HSE06 was run on each inner image whose r²SCAN+rVV10 energy over the start is positive and exceeds 80% of HSE06's at that top, and its highest counts as its top. Its own path wasn't relaxed.", "energy_by_image_meV_per_formula_unit": {"2": 27.1, "3": 42.3, "4": 43.0, "5": 37.2, "6": 28.7, "7": 31.6, "8": 44.0, "9": 50.3, "10": 40.1}}, "another_way": "In r²SCAN+rVV10 this band keeps an antipolar shift halfway, as the Pbcn structure does. A second band to the same state, begun by the tetragonal structure, has a barrier of 47.5 meV per formula unit. So this route's other values aren't for the lowest way to that state.", "polarisation_uC_per_cm2": {"r²SCAN+rVV10": 47.0, "r²SCAN": 44.5, "PBEsol": 47.4, "LDA": 49.8}, "steepest_slope_as_a_field_there_and_back_MV_per_cm": {"r²SCAN+rVV10": [15.8, 11.8], "r²SCAN": [12.6, 9.1], "PBEsol": [15.4, 11.3]}, "reversed_state's_energy_meV_per_formula_unit": {"r²SCAN+rVV10": 20.6, "r²SCAN": 20.6, "PBEsol": 20.4, "LDA": 21.6}, "no_field": "In LDA the band takes another way, or is too irregular for one.", "antipolar_shift_near_halfway_A": {"r²SCAN+rVV10": 0.34, "r²SCAN": 0.34, "PBEsol": 0.33, "LDA": 0.03}, "r²SCAN+rVV10": {"anions'_mean_travel_against_the_cations_A": 0.512, "effective_charge_of_an_anion_over_that_travel_e": -1.95, "images": {"charge_switched_uC_per_cm2": [0.0, 9.6, 20.0, 29.2, 36.5, 41.9, 42.6, 48.3, 51.3, 61.6, 72.6, 83.8, 93.9], "energy_meV_per_formula_unit": [0.0, 12.9, 44.6, 71.5, 82.8, 84.8, 85.2, 85.1, 86.8, 79.5, 56.8, 30.9, 20.6], "largest_force_left_eV_per_A": 0.04}}, "top": {"r²SCAN+rVV10": {"a_b_c_A": [5.525, 5.01, 5.138], "volume_per_cation_site_A3": 35.55, "by_element": {"Al": {"coordination": 4.9, "bond_A": 1.869, "bader_charge_e": 2.58}, "Hf": {"coordination": 5.7, "bond_A": 2.078, "bader_charge_e": 2.73}, "Zr": {"coordination": 5.6, "bond_A": 2.095, "bader_charge_e": 2.69}, "Sc": {"coordination": 5.8, "bond_A": 2.104, "bader_charge_e": 2.14}, "O": {"coordination": 2.9, "bond_A": 2.079, "bader_charge_e": -1.37}}, "mean_anion_shifts_from_fluorite_A": {"tetragonal_along_a": 0.484, "polar_along_c": -0.031, "antipolar_along_c": 0.305}}, "gap_eV": {"r²SCAN+rVV10": 4.32, "HSE06": 5.5}}}, "across the cation planes": {"motion": "The threefold oxygens go on through a plane of cations, by the Pbcm structure. That moves charge the opposite way to the other two routes.", "barrier_meV_per_formula_unit": {"r²SCAN+rVV10": 135.8, "r²SCAN": 148.7, "PBEsol": 137.4, "LDA": 133.6, "HSE06": 165.6}, "polarisation_uC_per_cm2": {"r²SCAN+rVV10": 70.6, "r²SCAN": 71.9, "PBEsol": 70.1, "LDA": 69.7}, "steepest_slope_as_a_field_there_and_back_MV_per_cm": {"r²SCAN+rVV10": [13.8, 13.8], "r²SCAN": [14.7, 14.4], "PBEsol": [14.4, 14.1], "LDA": [14.6, 14.6]}, "reversed_state's_energy_meV_per_formula_unit": {"r²SCAN+rVV10": 0.3, "r²SCAN": 0.2, "PBEsol": 0.0, "LDA": -0.1}, "r²SCAN+rVV10": {"anions'_mean_travel_against_the_cations_A": 0.744, "effective_charge_of_an_anion_over_that_travel_e": -2.02, "images": {"charge_switched_uC_per_cm2": [0.0, 8.2, 18.6, 33.5, 51.1, 69.8, 90.0, 107.7, 122.3, 132.8, 141.3], "energy_meV_per_formula_unit": [0.0, 9.9, 31.4, 70.7, 116.1, 135.6, 115.6, 71.9, 32.5, 10.9, 0.3], "largest_force_left_eV_per_A": 0.04}}, "top": {"r²SCAN+rVV10": {"a_b_c_A": [5.247, 4.989, 4.992], "volume_per_cation_site_A3": 32.67, "by_element": {"Al": {"coordination": 4.9, "bond_A": 1.872, "bader_charge_e": 2.58}, "Hf": {"coordination": 6.2, "bond_A": 2.112, "bader_charge_e": 2.71}, "Zr": {"coordination": 6.1, "bond_A": 2.126, "bader_charge_e": 2.67}, "Sc": {"coordination": 5.7, "bond_A": 2.124, "bader_charge_e": 2.12}, "O": {"coordination": 3.1, "bond_A": 2.097, "bader_charge_e": -1.36}}, "mean_anion_shifts_from_fluorite_A": {"tetragonal_along_a": 0.347, "polar_along_c": 0.61, "antipolar_along_c": 0.61}}, "gap_eV": {"r²SCAN+rVV10": 4.04, "HSE06": 5.13}}}}, "easiest_uniform_route": {"r²SCAN+rVV10": "by the tetragonal structure or with the layers changing roles (within 2 meV)", "note": "r²SCAN+rVV10 counts the second band with the layers changing roles. The other methods have only the first bands."}, "lowest_free_path_found": {"search": "PET-MAD relaxed 14 paths, towards 3 reversed states. The one that was kept, by its r²SCAN+rVV10 top, began as the route by the tetragonal structure, taken as a moving front. It has 2 high summits in PET-MAD, of which r²SCAN+rVV10 refined 1. No path began from the second, lower band with the layers changing roles, which might have led to a lower one.", "barrier_meV_per_formula_unit": {"r²SCAN+rVV10": 33.8, "r²SCAN": 33.0, "PBEsol": 33.7, "LDA": 30.7, "HSE06": 32.0}, "r²SCAN+rVV10": {"barrier_eV_per_cell": 1.08, "barrier_over_the_lowest_uniform_one": 0.72, "rows_of_oxygen_at_the_top": {"under a fifth of the way": 0, "on their way": 6, "over four fifths of the way": 2}}, "top": {"r²SCAN+rVV10": {"a_b_c_A": [5.22, 5.06, 5.079], "volume_per_cation_site_A3": 33.54, "by_element": {"Al": {"coordination": 4.0, "bond_A": 1.785, "bader_charge_e": 2.57}, "Hf": {"coordination": 6.4, "bond_A": 2.119, "bader_charge_e": 2.73}, "Zr": {"coordination": 6.4, "bond_A": 2.138, "bader_charge_e": 2.69}, "Sc": {"coordination": 6.7, "bond_A": 2.177, "bader_charge_e": 2.15}, "O": {"coordination": 3.2, "bond_A": 2.114, "bader_charge_e": -1.37}}, "mean_anion_shifts_from_fluorite_A": {"tetragonal_along_a": 0.307, "polar_along_c": -0.122, "antipolar_along_c": -0.102}}, "gap_eV": {"r²SCAN+rVV10": 4.52, "HSE06": 5.68}}}, "changes": {"from": "Hf0.5Zr0.5O2, stress-free", "the barrier to uniform reversal by the tetragonal structure, in meV per formula unit": {"r²SCAN+rVV10": -15.1, "r²SCAN": -13.5, "PBEsol": -14.2, "LDA": -15.6, "HSE06": -11.9, "methods_agree_on_the_sign": "yes"}, "the barrier to uniform reversal with the layers changing roles, in meV per formula unit": {"r²SCAN+rVV10": -11.6, "r²SCAN": -6.5, "PBEsol": -12.0, "HSE06": -4.0, "methods_agree_on_the_sign": "yes among these, but there is no value in LDA"}, "the barrier to uniform reversal across the cation planes, in meV per formula unit": {"r²SCAN+rVV10": -12.4, "r²SCAN": -13.1, "PBEsol": -15.0, "LDA": -14.7, "HSE06": -15.9, "methods_agree_on_the_sign": "yes"}, "the barrier on the lowest free path found, in meV per formula unit": {"methods_agree_on_the_sign": "yes", "note": "The two paths lead to different reversed states, by different routes, which the methods can rank differently."}, "the polarisation that reverses by the tetragonal structure, in μC/cm²": {"r²SCAN+rVV10": -5.8, "r²SCAN": -6.0, "PBEsol": -5.7, "LDA": -5.7, "methods_agree_on_the_sign": "yes"}, "the polarisation that reverses across the cation planes, in μC/cm²": {"r²SCAN+rVV10": 3.3, "r²SCAN": 3.4, "PBEsol": 3.1, "LDA": 3.0, "methods_agree_on_the_sign": "yes"}}, "r²SCAN+rVV10_structure_at_the_top_by_the_tetragonal_structure": {"cell_A": [[10.411, 0.0, 0.0], [0.0, 10.128, 0.0], [0.0, 0.0, 10.134]], "fractional_positions": {"Al": "0.0095 0.0201 0.0634", "Hf": "0.9923 0.0032 0.5295; 0.0008 0.2329 0.7867; 0.9974 0.4910 0.5165; 0.0139 0.7477 0.2762; 0.2337 0.2458 0.5288; 0.2474 0.7439 0.5243; 0.5027 0.2521 0.2738; 0.5006 0.2559 0.7670; 0.4886 0.5084 0.0263; 0.4901 0.5047 0.5169; 0.5081 0.7475 0.2769; 0.7393 0.0154 0.7624; 0.7408 0.2513 0.0194; 0.7428 0.2510 0.5149; 0.7395 0.7497 0.0267", "Zr": "0.0071 0.2476 0.2759; 0.9874 0.5079 0.0293; 0.0164 0.7302 0.7607; 0.2553 0.0008 0.2727; 0.2485 0.9939 0.7789; 0.2456 0.2510 0.0295; 0.2547 0.4941 0.7785; 0.2448 0.7471 0.0267; 0.4920 0.0059 0.0229; 0.4877 0.0117 0.5229; 0.5100 0.7502 0.7681; 0.7574 0.0013 0.2599; 0.7530 0.5077 0.2747; 0.7568 0.5049 0.7690; 0.7548 0.7533 0.5235", "Sc": "0.2554 0.5064 0.2770", "O": "0.1455 0.1252 0.1531; 0.1004 0.1151 0.4025; 0.1376 0.1138 0.6551; 0.0787 0.0882 0.9101; 0.0846 0.3659 0.1267; 0.1518 0.3666 0.3872; 0.0813 0.3544 0.6327; 0.1618 0.3369 0.8693; 0.1386 0.6262 0.1454; 0.1058 0.6193 0.3988; 0.1489 0.6146 0.6453; 0.1046 0.5958 0.8893; 0.0922 0.8815 0.1392; 0.1665 0.8590 0.3802; 0.0965 0.8610 0.6260; 0.1520 0.8443 0.8750; 0.3967 0.1365 0.1461; 0.3483 0.1386 0.3966; 0.3872 0.1346 0.6480; 0.3412 0.1251 0.8992; 0.3363 0.3961 0.1261; 0.4071 0.3926 0.3755; 0.3378 0.3852 0.6270; 0.4073 0.3863 0.8817; 0.3956 0.6415 0.1452; 0.3600 0.6399 0.3958; 0.3991 0.6306 0.6465; 0.3523 0.6294 0.8972; 0.3411 0.8919 0.1252; 0.4162 0.8955 0.3740; 0.3451 0.8840 0.6306; 0.4108 0.8841 0.8796; 0.6473 0.1218 0.1437; 0.6007 0.1214 0.3944; 0.6368 0.1332 0.6427; 0.5919 0.1236 0.8915; 0.5846 0.3625 0.1245; 0.6536 0.3663 0.3773; 0.5881 0.3753 0.6306; 0.6593 0.3654 0.8745; 0.6399 0.6193 0.1469; 0.6076 0.6203 0.3987; 0.6522 0.6321 0.6476; 0.6048 0.6227 0.8979; 0.5960 0.8678 0.1322; 0.6683 0.8605 0.3742; 0.6005 0.8804 0.6312; 0.6713 0.8702 0.8804; 0.9010 0.1376 0.1418; 0.8505 0.1290 0.3930; 0.8874 0.1316 0.6424; 0.8388 0.1347 0.8856; 0.8323 0.3957 0.1236; 0.9011 0.3833 0.3770; 0.8334 0.3906 0.6210; 0.9103 0.3915 0.8764; 0.8891 0.6435 0.1481; 0.8574 0.6312 0.3954; 0.9021 0.6236 0.6390; 0.8596 0.6557 0.8905; 0.8505 0.9023 0.1003; 0.9115 0.8822 0.3888; 0.8549 0.8782 0.6631"}}, "notes_on_the_results": {"doubts": ["In LDA the band with the layers changing roles settled on another way than in r²SCAN+rVV10, so its top (44.2 meV per formula unit) isn't counted as this route's barrier."]}, "run_times": ["tighter r²SCAN+rVV10 relaxations of the phases in our DFT code, 13 runs (95 atoms): 58 to 92 s each on 8 vCPUs (AMD EPYC 9755, Intel Xeon 6975P-C).", "one route's r²SCAN+rVV10 relaxations and elastic bands in our DFT code, with starts and steps from PET-MAD, 5 runs (95 atoms): 691 to 1,388 s each on 8 vCPUs (AMD EPYC 9755).", "a search for paths with PET-MAD, and its r²SCAN+rVV10 saddles in our DFT code, 2 runs (95 atoms): 1,181 to 1,800 s each on 16 vCPUs (AMD EPYC 9755, Intel Xeon Platinum 8488C).", "r²SCAN+rVV10 single points in our DFT code, with a search for lower electronic states and Bader charges (95 atoms): 2,135 s on 8 vCPUs (AMD EPYC 9755).", "the phases, bands and saddle relaxed again in r²SCAN, in our DFT code, with steps from PET-MAD (95 atoms): 2,470 s on 8 vCPUs (AMD EPYC 9755).", "tighter r²SCAN relaxations of the phases in our DFT code (95 atoms): 230 s on 8 vCPUs (AMD EPYC 9755).", "r²SCAN single points in our DFT code, with a search for lower electronic states (95 atoms): 671 s on 8 vCPUs (AMD EPYC 9755).", "the phases, bands and saddle relaxed again in PBEsol, in our DFT code, with steps from PET-MAD (95 atoms): 1,357 s on 8 vCPUs (AMD EPYC 9755).", "tighter PBEsol relaxations of the phases in our DFT code (95 atoms): 196 s on 8 vCPUs (AMD EPYC 9755).", "PBEsol single points in our DFT code, with a search for lower electronic states (95 atoms): 195 s on 8 vCPUs (AMD EPYC 9755).", "the phases, bands and saddle relaxed again in LDA, in our DFT code, with steps from PET-MAD (95 atoms): 2,229 s on 8 vCPUs (AMD EPYC 9755).", "tighter LDA relaxations of the phases in our DFT code (95 atoms): 167 s on 8 vCPUs (AMD EPYC 9755).", "LDA single points in our DFT code, with a search for lower electronic states (95 atoms): 207 s on 8 vCPUs (AMD EPYC 9755).", "HSE06 single points in our DFT code, with a search for lower electronic states, 2 runs (95 atoms): 68 to 76 s each on one H100.", "r²SCAN+rVV10 single points in our DFT code, with a search for lower electronic states and Berry phases (95 atoms): 2,697 s on 8 vCPUs (AMD EPYC 9755).", "r²SCAN single points in our DFT code, with a search for lower electronic states and Berry phases (95 atoms): 2,395 s on 8 vCPUs (AMD EPYC 9755).", "PBEsol single points in our DFT code, with a search for lower electronic states and Berry phases (95 atoms): 545 s on 8 vCPUs (AMD EPYC 9755).", "LDA single points in our DFT code, with a search for lower electronic states and Berry phases (95 atoms): 547 s on 8 vCPUs (AMD EPYC 9755).", "r²SCAN+rVV10 single points in our DFT code, with a search for lower electronic states, 3 runs (95 atoms): 242 to 395 s each on 8 vCPUs (AMD EPYC 9755, Intel Xeon 6975P-C)."]}